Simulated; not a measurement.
{"subject": "SnO₂ with Mn on 4.17% of the Sn sites (1.1×10²¹ cm⁻³)", "series": ["Dopants on 4.17% of the Sn sites of SnO₂ (1.1×10²¹ cm⁻³)", "Mn on Sn in SnO₂"], "host": {"name": "SnO₂", "space_group": "P4_2/mnm", "conventional_vectors_ang": {"a": [4.759, 0.0, 0.0], "b": [0.0, 4.759, 0.0], "c": [0.0, 0.0, 3.201]}, "about": "Its lattice was relaxed beforehand in our DFT code, with r²SCAN.", "conduction_edge_at": "Γ", "valence_edge_at": "Γ"}, "cell": {"about": "One neutral dopant in a periodic cell with the undoped lattice, so the dopants form an ordered array, all of them substitutional, with no pairs, clusters or compensating defects. It doesn't show whether so much can be dissolved, or how much of it would be active in a real sample. In particular, one neutral dopant can't form a negative DX centre by taking another's electron.", "formula": "Sn23O48Mn", "nearest_dopants_apart_ang": 9.5, "vectors_ang": [[0.0, 9.519, 0.0], [-9.519, 0.0, 0.0], [4.759, 4.759, 9.603]]}, "structure": {"method": "r²SCAN in VASP 6.6.1 (our patched build), on a k-mesh of 3×3×3, through Γ, with our own optimiser. PBEsol first relaxed 7 starts with no symmetry in a cell of 72 atoms: the dopant on its site, with its neighbours moved out or in, with a bond broken in either of two ways, and shaken. r²SCAN then relaxed the lowest few there, each with the symmetry that it nearly had, and the best once more with no symmetry and a bond stretched. That search was repeated in a cell of 48 atoms, where free electrons cost more, and its best form, if new, was tried too. A form with less symmetry is taken only if it's lower by about 0.03 eV. In r²SCAN, a dopant whose valence differs from the replaced atom's began with a moment, and unless one is given lost it, or was lower without it. A hybrid's own relaxation, which wasn't run, might trap a carrier that this leaves free.", "known_error": "The search can miss a lower form for a dopant with two or more spare electrons. ", "site": "Sn site, beside 6 O", "point_group": "mmm", "keeps_the_site's_symmetry": true, "dopant's_move_ang": 0.0, "bonds_ang": ["O 1.941", "O 1.941", "O 1.941", "O 1.941", "O 1.955", "O 1.955"], "moment_bohr_magnetons": 3.0, "the_replaced_atom's_bonds_ang": ["O 2.058", "O 2.058", "O 2.067", "O 2.067", "O 2.067", "O 2.067"], "atoms_near_the_dopant_ang": ["Mn 0.000 0.000 0.000", "O -0.886 0.886 1.482", "O -0.886 0.886 -1.482", "O 0.886 -0.886 1.482", "O 0.886 -0.886 -1.482", "O 1.382 1.382 0.000", "O -1.382 -1.382 0.000", "Sn 0.000 0.000 -3.150", "Sn 0.000 0.000 3.150", "O -3.329 1.472 0.000", "O -1.472 3.329 0.000", "O 1.472 -3.329 0.000", "O 3.329 -1.471 0.000", "Sn 2.348 2.348 1.588", "Sn 2.348 2.348 -1.588", "Sn -2.348 -2.348 1.588", "Sn -2.348 -2.348 -1.588", "Sn -2.362 2.362 1.584", "Sn -2.362 2.362 -1.584", "Sn 2.362 -2.362 1.584", "Sn 2.362 -2.362 -1.584", "O 1.446 1.446 -3.201", "O -1.446 -1.446 3.201", "O -1.446 -1.446 -3.201", "O 1.446 1.446 3.201"]}, "lattice_strain": {"method": "r²SCAN in VASP 6.6.1 (our patched build): the doped cell's stress, less the undoped cell's and corrected for the plane waves' cutoff and the forces left on its atoms, over the host's stiffness. This is the strain that would free the cell, to first order, averaged over the dopant's orientations. It includes the free carriers' own effect. The bands below are at the undoped lattice, and the gap's further change is the undoped host's under this strain, in r²SCAN.", "known_error": "Against measured lattices, for 17 dopants in Si, Ge, diamond, GaAs, GaSb and two oxides, the median error in the strain over the dopants' density was 0.25 Å³, or 9%, with every sign right, which passed our check. In those oxides, Nb's in SrTiO₃ was 1% too large, and Sn's in In₂O₃ 37% too small. It has no layered host.", "mean_linear_strain_percent": -0.321, "by_axis_percent": {"across c": -0.293, "along c": -0.377}, "linear_strain_over_the_dopants'_density_ang3": -2.8, "gap's_further_change_eV": 0.114}, "bands": {"method": "Each method is a self-consistent run in VASP 6.6.1 (our patched build) on the structure above, with a Gaussian smearing of 0.08 eV and no spin–orbit coupling. Our own script unfolds its orbitals by projecting them on the host's Bloch states. A doped cell's band edge is where most of the weight of the host's edge state has gone, so the dopant's own states may lie in the gap beyond it. Where the dopant splits degenerate states, an edge or valley is the mean of those that fold onto one k-point of the cell. Changes are from the same cell with no dopant, and an edge's own shift is against the mean potential at the cores of the host's atoms beyond the dopant's neighbours. A share on an atom is that of the weight within all the atoms' spheres. Carriers count as free where over half of their orbital (or 35%, if that gives a whole number of them) lies on the host's few states nearest the edge, or nearly all on its nearest dozen, and the edge itself holds some. Two filled orbitals that share one such state evenly count as one. The plane waves reach 430 eV, with the PAW files Mn_pv, O_GW and Sn_d. The array folds host states near the conduction edge onto each other, and the dopant's self-consistent potential mixes them. The scattering potential is the root-mean-square matrix element between those that first become nearly level, about 1.50 eV from the edge and 0.65 Å⁻¹ apart, times the cell's volume. Where a second band is nearly level at the same wavevector, the mean includes the element with it too, which may be zero by symmetry. In the Born approximation the rate of scattering between them goes as its square. It isn't a mobility, and says nothing of scattering between other states. It's left out where the dopant mixes them strongly with further levels. Levels are from the doped cell's valence edge, and their ranges are over the k-points that were run. The dopant's own are the states with over a quarter of their weight on it, within the energies that were looked at. For these levels, an edge that isn't well defined is taken as the undoped cell's, aligned by the potential at the cores, or, in a cell with no free carriers or partly filled band, as its lowest empty level, if that is higher.", "known_error": "Which of a dopant's carriers are bound, and its own levels, weren't checked against measurements, and one dopant in a cell can't be a mixture of charge states. Mo on 6.25% of In₂O₃'s In sites has no free electrons here in HSE06, though measured Mo-doped films have 2 to 5×10²⁰ cm⁻³. In our tests on F in ZnO and Al in Si, a cutoff of 620 eV with finer grids moved the meta-GGAs' change of gap, Fermi level and mass by at most 1%. For Al in 54 atoms of Si, a finer k-mesh moved HSE06's by 3%, 1% and under 1%. The array's shape matters. For 147 dopants in two shapes of cell, scaled to one concentration, r²SCAN's change of gap differed by a median of 0.012 eV (28% of it), and for one in ten by over 0.04 eV, or more than its own size. ", "HSE06, a screened hybrid": {"k_mesh": "2×2×2, shifted off Γ", "spin": "It was started with a moment, and the array's moments are all parallel. An edge's level is the two spins' mean.", "outcome": "It gives no free carriers.", "moment_bohr_magnetons": {"cell": 3.0, "in_the_dopant's_sphere": 3.06, "in_its_neighbours'": -0.14}, "undoped_gap_eV": 2.828, "gap_change_eV": 0.035, "conduction_edge": {"shift_eV": 0.102, "weight_kept_percent": 92, "on_the_dopant_percent": 2.3, "minority_spin_over_majority_eV": 0.022}, "valence_edge": {"shift_eV": 0.067, "weight_kept_percent": 95, "on_the_dopant_percent": 0.0, "minority_spin_over_majority_eV": 0.036}, "gap_between_the_cell's_filled_and_empty_bands_at_the_k_points_run_eV": 2.834, "scattering_potential_for_electrons_eV_ang3": 93.0, "dopant's_own_levels": [{"shell": "d", "lies": "in the conduction band", "spin": "majority", "mean_eV": 3.26, "range_eV": [3.15, 3.31], "filled_percent": 0, "on_the_dopant_percent": 55}, {"shell": "d", "lies": "in the conduction band", "spin": "minority", "mean_eV": 4.43, "range_eV": [4.13, 4.75], "filled_percent": 0, "on_the_dopant_percent": 81}, {"shell": "d", "lies": "in the conduction band", "spin": "minority", "mean_eV": 5.25, "range_eV": [5.04, 5.57], "filled_percent": 0, "on_the_dopant_percent": 54}], "energies_looked_at_eV": [-1.2, 6.4]}, "r²SCAN, a meta-GGA": {"k_mesh": "4×4×4, shifted off Γ", "spin": "It was started with a moment, and the array's moments are all parallel. An edge's level is the two spins' mean.", "outcome": "It gives no free carriers.", "moment_bohr_magnetons": {"cell": 3.0, "in_the_dopant's_sphere": 2.9, "in_its_neighbours'": -0.02}, "undoped_gap_eV": 1.787, "gap_change_eV": 0.035, "conduction_edge": {"shift_eV": 0.102, "weight_kept_percent": 93, "on_the_dopant_percent": 2.4, "minority_spin_over_majority_eV": 0.018}, "valence_edge": {"shift_eV": 0.067, "weight_kept_percent": 95, "on_the_dopant_percent": 0.0, "minority_spin_over_majority_eV": 0.033}, "gap_between_the_cell's_filled_and_empty_bands_at_the_k_points_run_eV": 1.796, "dopant's_own_levels": [{"shell": "d", "lies": "in the valence band", "spin": "majority", "mean_eV": -0.39, "range_eV": [-0.51, -0.33], "filled_percent": 100, "on_the_dopant_percent": 28}, {"shell": "d", "lies": "in the conduction band", "spin": "majority", "mean_eV": 2.21, "range_eV": [2.14, 2.26], "filled_percent": 0, "on_the_dopant_percent": 57}, {"shell": "d", "lies": "in the conduction band", "spin": "minority", "mean_eV": 2.78, "range_eV": [2.48, 2.98], "filled_percent": 0, "on_the_dopant_percent": 85}, {"shell": "d", "lies": "in the conduction band", "spin": "minority", "mean_eV": 3.65, "range_eV": [3.38, 3.79], "filled_percent": 0, "on_the_dopant_percent": 58}], "energies_looked_at_eV": [-1.2, 5.3]}, "TASK, a meta-GGA made for band gaps": {"k_mesh": "4×4×4, shifted off Γ", "spin": "It was started with a moment, and the array's moments are all parallel. An edge's level is the two spins' mean.", "outcome": "It gives no free carriers.", "moment_bohr_magnetons": {"cell": 3.0, "in_the_dopant's_sphere": 3.2, "in_its_neighbours'": -0.31}, "undoped_gap_eV": 2.653, "gap_change_eV": 0.036, "conduction_edge": {"shift_eV": 0.113, "weight_kept_percent": 97, "on_the_dopant_percent": 1.0, "minority_spin_over_majority_eV": -0.001}, "valence_edge": {"shift_eV": 0.076, "weight_kept_percent": 96, "on_the_dopant_percent": 0.0, "minority_spin_over_majority_eV": -0.007}, "gap_between_the_cell's_filled_and_empty_bands_at_the_k_points_run_eV": 1.874, "scattering_potential_for_electrons_eV_ang3": 81.0, "impurity_bands_in_the_gap": [{"spin": "majority", "mean_eV": 1.93, "range_eV": [1.88, 1.98], "filled_percent": 0, "on_the_dopant_percent": 54, "on_its_neighbours_percent": 33, "can_hold_electrons": 2}], "dopant's_own_levels": [{"shell": "d", "lies": "in the gap", "spin": "majority", "mean_eV": 1.93, "range_eV": [1.88, 1.98], "filled_percent": 0, "on_the_dopant_percent": 54}, {"shell": "d", "lies": "in the conduction band", "spin": "minority", "mean_eV": 3.59, "range_eV": [3.32, 3.77], "filled_percent": 0, "on_the_dopant_percent": 87}, {"shell": "d", "lies": "in the conduction band", "spin": "minority", "mean_eV": 4.62, "range_eV": [4.25, 5.04], "filled_percent": 0, "on_the_dopant_percent": 63}], "energies_looked_at_eV": [-1.2, 6.2], "notes": ["The cell's own gap is narrower than that between these edges, since other states lie between them."]}, "LAK, a meta-GGA made for gaps and bonding": {"k_mesh": "4×4×4, shifted off Γ", "spin": "It was started with a moment, and the array's moments are all parallel. An edge's level is the two spins' mean.", "outcome": "It gives no free carriers.", "moment_bohr_magnetons": {"cell": 3.0, "in_the_dopant's_sphere": 2.93, "in_its_neighbours'": -0.04}, "undoped_gap_eV": 2.197, "conduction_edge": {"note": "It isn't well defined, since the dopant spreads its weight over levels that lie well apart.", "split_in_the_majority_spin_between": [{"shift_eV": 0.034, "weight_percent": 46}, {"shift_eV": 0.16, "weight_percent": 52}]}, "valence_edge": {"shift_eV": 0.07, "weight_kept_percent": 95, "on_the_dopant_percent": 0.0, "minority_spin_over_majority_eV": 0.028}, "gap_between_the_cell's_filled_and_empty_bands_at_the_k_points_run_eV": 2.147, "conduction_band_at_the_level_that_one_electron_for_each_dopant_would_reach": {"slope_over_the_undoped_band's": 0.91, "with_only_the_seven_nearest_put_down_to_the_array": 0.91, "with_the_array's_own_slowing": 0.89, "weight_kept_percent": 90, "on_the_dopant_percent": 3.7, "mostly_in_its_shell": "d", "on_the_replaced_atom_when_undoped_percent": 2.3}, "dopant's_own_levels": [{"shell": "d", "lies": "in the conduction band", "spin": "majority", "mean_eV": 2.25, "range_eV": [2.19, 2.3], "filled_percent": 0, "on_the_dopant_percent": 59}, {"shell": "d", "lies": "in the conduction band", "spin": "minority", "mean_eV": 2.71, "range_eV": [2.69, 2.73], "filled_percent": 0, "on_the_dopant_percent": 87}, {"shell": "d", "lies": "in the conduction band", "spin": "minority", "mean_eV": 3.09, "range_eV": [3.0, 3.16], "filled_percent": 0, "on_the_dopant_percent": 87}, {"shell": "d", "lies": "in the conduction band", "spin": "minority", "mean_eV": 4.01, "range_eV": [3.74, 4.15], "filled_percent": 0, "on_the_dopant_percent": 59}], "energies_looked_at_eV": [-1.2, 5.7]}, "agreement": "The methods agree on the number of free carriers. At the undoped lattice the gap widens in HSE06, r²SCAN and TASK."}, "run_times": ["PBEsol relaxation of a doped cell in VASP, 7 runs (72 atoms): 385 to 1,295 s each on 16 vCPUs (AMD EPYC).", "r²SCAN relaxation of a doped cell in VASP, 6 runs (48 to 72 atoms): 692 to 5,079 s each on 32 vCPUs (AMD EPYC, Intel Xeon).", "PBEsol relaxation of a doped cell in VASP, 7 runs (48 atoms): 230 to 1,186 s each on 8 vCPUs (AMD EPYC, Intel Xeon).", "r²SCAN stress of the doped cell in VASP (72 atoms): 1,781 s on 32 vCPUs (AMD EPYC).", "r²SCAN stress of the undoped cell in VASP (72 atoms): 1,057 s on 32 vCPUs (AMD EPYC).", "r²SCAN bands of the doped cell in VASP (72 atoms): 1,216 s on 32 vCPUs (AMD EPYC).", "r²SCAN bands of the undoped cell in VASP (72 atoms): 1,164 s on 32 vCPUs (AMD EPYC).", "TASK bands of the doped cell in VASP (72 atoms): 1,964 s on 32 vCPUs (AMD EPYC).", "TASK bands of the undoped cell in VASP (72 atoms): 666 s on 32 vCPUs (AMD EPYC).", "LAK bands of the doped cell in VASP (72 atoms): 1,401 s on 32 vCPUs (AMD EPYC).", "LAK bands of the undoped cell in VASP (72 atoms): 1,071 s on 32 vCPUs (Intel Xeon).", "HSE06 bands of the doped cell in VASP (72 atoms): 11,899 s on 32 vCPUs (Intel Xeon).", "HSE06 bands of the undoped cell in VASP (72 atoms): 6,934 s on 32 vCPUs (AMD EPYC)."]}